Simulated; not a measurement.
{"series": "the dangling bond left at site 166 in a stack of Al₂O₃ on GaN(0001), and in stacks of the same bonding, by the channel's share of Al", "what_changes": "the channel's share of Al", "about": "These values are gathered from the members' own records, and the series may have further members that aren't given here. A pair of members is compared in the methods that have both. The methods disagree on it if two put it in opposite orders, each by more than any stated margin, and it's otherwise too close to tell if one is within that margin. Signs are counted likewise. A percentage is null where the mean size is within the margin. Agreement between methods doesn't show that they're right.", "quantities": [{"quantity": "the level 0/−1, in eV over the valence edge that each member names", "methods_and_checks": [{"for": ["0%: a dangling bond on N, backed by three Ga, 1.2 Å into the GaN from interface 2, the N face, (000-1), of GaN under Al₂O₃ (at H166), from the valence edge of GaN"], "about": "Plane-wave PAW DFT, with waves that fade out about a cutoff of 510 eV and end at 561, the one k-point (¼, ¼, ¼) and 0.01 eV of Gaussian smearing. The meta-GGA r²SCAN and the screened hybrid HSE06 each relaxed all the atoms, at a fixed lattice. Each cell is a periodic stack of 200 to 350 atoms or so, and a charge's images are corrected for in a model of layered dielectrics. Each charge has the lowest form that a search found near that site with the charge kept at the defect. Where a level lies outside the stack's gap, one of its charges is only metastable, and may lie several eV over a form that gives its carrier to the bands. A layer's band edges are calculated apart, in the same functional on a k-mesh, and lined up by the potential at its inner atoms. They are the bulk material's, and lack a thin layer's confinement, though a monolayer's are those of the lone sheet. A crystal's have r²SCAN's shift from spin–orbit coupling, which nothing else has, and a glass's lie in the tails of its bands. Against 10 measured levels of dangling bonds at Si and SiC under SiO₂, HSE06 was 0.58 eV off on average (28% of the gap). That failed our check, as it did no better between like cases than predicting no change. On Si its +1/0 levels were on average 0.31 eV too low (28%), and its 0/−1 levels 0.13 eV too high (12%). On SiC those of a C adatom over a second-layer C, which may not be the measured centre, were 2.01 eV too high (62%). On the hollow site, which was tried afterwards, its +1/0 level was 0.43 eV too low (13%), and its 0/−1 level 0.92 eV too high (28%). Against 46 measured levels of main-group defects in bulk crystals, placed in the middle of such stacks' channels, HSE06 gave a value for 43, and was 0.13 eV off on average (7% of the gap). That missed our marks, but beat predicting no change between like cases. Against 24 measured levels of transition metals placed likewise, HSE06 was 0.18 eV off on average (13% of the gap). That passed our check. Against 9 measured levels in insulators, which are less surely assigned, HSE06 gave a value for 7, and was 0.54 eV off on average (8% of the insulator's calculated gap), mostly too low. That missed our marks, but beat predicting no change between like cases. Against 36 measured valence offsets at insulators, HSE06 was 0.73 eV off on average (36% of their size), mostly too low. That missed our marks, but beat predicting no change between like cases. HSE06's isotropic hyperfine couplings were a median of 22% from 9 measured ones. That missed our marks, but beat predicting no change between like cases. On Al₂O₃ on GaN(0001): The disorder of so small a cell leaves a built-in field of about 0.9 V/nm in the film, in HSE06, which shifts its levels with depth. The Al₂O₃ has partly ordered, following the crystal, with its O in five planes, so it is no true glass, though its band edges are taken as the glass's."}, {"for": ["25%: a dangling bond on N, backed by three Ga, 1.2 Å into the Al₀.₂₅Ga₀.₇₅N from interface 2, the N face, (000-1), of Al₀.₂₅Ga₀.₇₅N under Al₂O₃ (at H166), from the valence edge of Al₀.₂₅Ga₀.₇₅N"], "about": "Plane-wave PAW DFT, with waves that fade out about a cutoff of 510 eV and end at 561, the one k-point (¼, ¼, ¼) and 0.01 eV of Gaussian smearing. The meta-GGA r²SCAN and the screened hybrid HSE06 each relaxed all the atoms, at a fixed lattice. Each cell is a periodic stack of 200 to 350 atoms or so, and a charge's images are corrected for in a model of layered dielectrics. Each charge has the lowest form that a search found near that site with the charge kept at the defect. Where a level lies outside the stack's gap, one of its charges is only metastable, and may lie several eV over a form that gives its carrier to the bands. A layer's band edges are calculated apart, in the same functional on a k-mesh, and lined up by the potential at its inner atoms. They are the bulk material's, and lack a thin layer's confinement, though a monolayer's are those of the lone sheet. A crystal's have r²SCAN's shift from spin–orbit coupling, which nothing else has, and a glass's lie in the tails of its bands. Against 10 measured levels of dangling bonds at Si and SiC under SiO₂, HSE06 was 0.58 eV off on average (28% of the gap). That failed our check, as it did no better between like cases than predicting no change. On Si its +1/0 levels were on average 0.31 eV too low (28%), and its 0/−1 levels 0.13 eV too high (12%). On SiC those of a C adatom over a second-layer C, which may not be the measured centre, were 2.01 eV too high (62%). On the hollow site, which was tried afterwards, its +1/0 level was 0.43 eV too low (13%), and its 0/−1 level 0.92 eV too high (28%). Against 46 measured levels of main-group defects in bulk crystals, placed in the middle of such stacks' channels, HSE06 gave a value for 43, and was 0.13 eV off on average (7% of the gap). That missed our marks, but beat predicting no change between like cases. Against 24 measured levels of transition metals placed likewise, HSE06 was 0.18 eV off on average (13% of the gap). That passed our check. Against 9 measured levels in insulators, which are less surely assigned, HSE06 gave a value for 7, and was 0.54 eV off on average (8% of the insulator's calculated gap), mostly too low. That missed our marks, but beat predicting no change between like cases. Against 36 measured valence offsets at insulators, HSE06 was 0.73 eV off on average (36% of their size), mostly too low. That missed our marks, but beat predicting no change between like cases. HSE06's isotropic hyperfine couplings were a median of 22% from 9 measured ones. That missed our marks, but beat predicting no change between like cases. On Al₂O₃ on Al₀.₂₅Ga₀.₇₅N(0001): The disorder of so small a cell leaves a built-in field of about 0.6 V/nm in the film, in HSE06, which shifts its levels with depth. The Al₂O₃ has partly ordered, following the crystal, with its O in five planes, so it is no true glass, though its band edges are taken as the glass's."}], "members": [{"member": "0%: a dangling bond on N, backed by three Ga, 1.2 Å into the GaN from interface 2, the N face, (000-1), of GaN under Al₂O₃ (at H166), from the valence edge of GaN", "HSE06": 1.28, "HISS": 1.72, "TASK": 0.7, "r²SCAN": 0.75}, {"member": "25%: a dangling bond on N, backed by three Ga, 1.2 Å into the Al₀.₂₅Ga₀.₇₅N from interface 2, the N face, (000-1), of Al₀.₂₅Ga₀.₇₅N under Al₂O₃ (at H166), from the valence edge of Al₀.₂₅Ga₀.₇₅N", "HSE06": 1.53, "HISS": 1.99, "TASK": 0.96, "r²SCAN": 0.99}], "agreement": {"margin": 0.05, "HISS against HSE06": {"on_each_member's_sign": {"agree": 2, "disagree": 0}, "on_each_pair's_order": {"agree": 1, "disagree": 0}, "mean_difference": 0.45, "mean_absolute_difference_as_percent_of_the_mean_size": 32.0, "mean_absolute_difference_in_changes_between_members_as_percent_of_their_mean_size": 8.0}, "TASK against HSE06": {"on_each_member's_sign": {"agree": 2, "disagree": 0}, "on_each_pair's_order": {"agree": 1, "disagree": 0}, "mean_difference": -0.575, "mean_absolute_difference_as_percent_of_the_mean_size": 40.9, "mean_absolute_difference_in_changes_between_members_as_percent_of_their_mean_size": 4.0}, "r²SCAN against HSE06": {"on_each_member's_sign": {"agree": 2, "disagree": 0}, "on_each_pair's_order": {"agree": 1, "disagree": 0}, "mean_difference": -0.535, "mean_absolute_difference_as_percent_of_the_mean_size": 38.1, "mean_absolute_difference_in_changes_between_members_as_percent_of_their_mean_size": 4.0}}}, {"quantity": "the formation energy of charge 0, in eV, from the site with its H, with atoms exchanged with their elements", "methods_and_checks": [{"for": ["0%: a dangling bond on N, backed by three Ga, 1.2 Å into the GaN from interface 2, the N face, (000-1), of GaN under Al₂O₃ (at H166), from the valence edge of GaN"], "about": "Plane-wave PAW DFT, with waves that fade out about a cutoff of 510 eV and end at 561, the one k-point (¼, ¼, ¼) and 0.01 eV of Gaussian smearing. The meta-GGA r²SCAN and the screened hybrid HSE06 each relaxed all the atoms, at a fixed lattice. Each cell is a periodic stack of 200 to 350 atoms or so, and a charge's images are corrected for in a model of layered dielectrics. Each charge has the lowest form that a search found near that site with the charge kept at the defect. Where a level lies outside the stack's gap, one of its charges is only metastable, and may lie several eV over a form that gives its carrier to the bands. A layer's band edges are calculated apart, in the same functional on a k-mesh, and lined up by the potential at its inner atoms. They are the bulk material's, and lack a thin layer's confinement, though a monolayer's are those of the lone sheet. A crystal's have r²SCAN's shift from spin–orbit coupling, which nothing else has, and a glass's lie in the tails of its bands. Against 10 measured levels of dangling bonds at Si and SiC under SiO₂, HSE06 was 0.58 eV off on average (28% of the gap). That failed our check, as it did no better between like cases than predicting no change. On Si its +1/0 levels were on average 0.31 eV too low (28%), and its 0/−1 levels 0.13 eV too high (12%). On SiC those of a C adatom over a second-layer C, which may not be the measured centre, were 2.01 eV too high (62%). On the hollow site, which was tried afterwards, its +1/0 level was 0.43 eV too low (13%), and its 0/−1 level 0.92 eV too high (28%). Against 46 measured levels of main-group defects in bulk crystals, placed in the middle of such stacks' channels, HSE06 gave a value for 43, and was 0.13 eV off on average (7% of the gap). That missed our marks, but beat predicting no change between like cases. Against 24 measured levels of transition metals placed likewise, HSE06 was 0.18 eV off on average (13% of the gap). That passed our check. Against 9 measured levels in insulators, which are less surely assigned, HSE06 gave a value for 7, and was 0.54 eV off on average (8% of the insulator's calculated gap), mostly too low. That missed our marks, but beat predicting no change between like cases. Against 36 measured valence offsets at insulators, HSE06 was 0.73 eV off on average (36% of their size), mostly too low. That missed our marks, but beat predicting no change between like cases. HSE06's isotropic hyperfine couplings were a median of 22% from 9 measured ones. That missed our marks, but beat predicting no change between like cases. On Al₂O₃ on GaN(0001): The disorder of so small a cell leaves a built-in field of about 0.9 V/nm in the film, in HSE06, which shifts its levels with depth. The Al₂O₃ has partly ordered, following the crystal, with its O in five planes, so it is no true glass, though its band edges are taken as the glass's."}, {"for": ["25%: a dangling bond on N, backed by three Ga, 1.2 Å into the Al₀.₂₅Ga₀.₇₅N from interface 2, the N face, (000-1), of Al₀.₂₅Ga₀.₇₅N under Al₂O₃ (at H166), from the valence edge of Al₀.₂₅Ga₀.₇₅N"], "about": "Plane-wave PAW DFT, with waves that fade out about a cutoff of 510 eV and end at 561, the one k-point (¼, ¼, ¼) and 0.01 eV of Gaussian smearing. The meta-GGA r²SCAN and the screened hybrid HSE06 each relaxed all the atoms, at a fixed lattice. Each cell is a periodic stack of 200 to 350 atoms or so, and a charge's images are corrected for in a model of layered dielectrics. Each charge has the lowest form that a search found near that site with the charge kept at the defect. Where a level lies outside the stack's gap, one of its charges is only metastable, and may lie several eV over a form that gives its carrier to the bands. A layer's band edges are calculated apart, in the same functional on a k-mesh, and lined up by the potential at its inner atoms. They are the bulk material's, and lack a thin layer's confinement, though a monolayer's are those of the lone sheet. A crystal's have r²SCAN's shift from spin–orbit coupling, which nothing else has, and a glass's lie in the tails of its bands. Against 10 measured levels of dangling bonds at Si and SiC under SiO₂, HSE06 was 0.58 eV off on average (28% of the gap). That failed our check, as it did no better between like cases than predicting no change. On Si its +1/0 levels were on average 0.31 eV too low (28%), and its 0/−1 levels 0.13 eV too high (12%). On SiC those of a C adatom over a second-layer C, which may not be the measured centre, were 2.01 eV too high (62%). On the hollow site, which was tried afterwards, its +1/0 level was 0.43 eV too low (13%), and its 0/−1 level 0.92 eV too high (28%). Against 46 measured levels of main-group defects in bulk crystals, placed in the middle of such stacks' channels, HSE06 gave a value for 43, and was 0.13 eV off on average (7% of the gap). That missed our marks, but beat predicting no change between like cases. Against 24 measured levels of transition metals placed likewise, HSE06 was 0.18 eV off on average (13% of the gap). That passed our check. Against 9 measured levels in insulators, which are less surely assigned, HSE06 gave a value for 7, and was 0.54 eV off on average (8% of the insulator's calculated gap), mostly too low. That missed our marks, but beat predicting no change between like cases. Against 36 measured valence offsets at insulators, HSE06 was 0.73 eV off on average (36% of their size), mostly too low. That missed our marks, but beat predicting no change between like cases. HSE06's isotropic hyperfine couplings were a median of 22% from 9 measured ones. That missed our marks, but beat predicting no change between like cases. On Al₂O₃ on Al₀.₂₅Ga₀.₇₅N(0001): The disorder of so small a cell leaves a built-in field of about 0.6 V/nm in the film, in HSE06, which shifts its levels with depth. The Al₂O₃ has partly ordered, following the crystal, with its O in five planes, so it is no true glass, though its band edges are taken as the glass's."}], "members": [{"member": "0%: a dangling bond on N, backed by three Ga, 1.2 Å into the GaN from interface 2, the N face, (000-1), of GaN under Al₂O₃ (at H166), from the valence edge of GaN", "HSE06": 2.54, "HISS": 2.56, "r²SCAN": 2.42}, {"member": "25%: a dangling bond on N, backed by three Ga, 1.2 Å into the Al₀.₂₅Ga₀.₇₅N from interface 2, the N face, (000-1), of Al₀.₂₅Ga₀.₇₅N under Al₂O₃ (at H166), from the valence edge of Al₀.₂₅Ga₀.₇₅N", "HSE06": 2.55, "HISS": 2.56, "r²SCAN": 2.43}], "agreement": {"margin": 0.05, "all methods": {"on_each_member's_sign": {"agree": 2, "disagree": 0}, "on_each_pair's_order": {"agree": 0, "disagree": 0, "too_close_to_tell": 1}}, "HISS against HSE06": {"on_each_member's_sign": {"agree": 2, "disagree": 0}, "on_each_pair's_order": {"agree": 0, "disagree": 0, "too_close_to_tell": 1}, "mean_difference": 0.015, "mean_absolute_difference_as_percent_of_the_mean_size": 0.6, "mean_absolute_difference_in_changes_between_members_as_percent_of_their_mean_size": null}, "r²SCAN against HSE06": {"on_each_member's_sign": {"agree": 2, "disagree": 0}, "on_each_pair's_order": {"agree": 0, "disagree": 0, "too_close_to_tell": 1}, "mean_difference": -0.12, "mean_absolute_difference_as_percent_of_the_mean_size": 4.7, "mean_absolute_difference_in_changes_between_members_as_percent_of_their_mean_size": null}}}, {"quantity": "the formation energy of charge −1, in eV, from the site with its H, with atoms exchanged with their elements and the Fermi level at the valence edge that each member names", "methods_and_checks": [{"for": ["0%: a dangling bond on N, backed by three Ga, 1.2 Å into the GaN from interface 2, the N face, (000-1), of GaN under Al₂O₃ (at H166), from the valence edge of GaN"], "about": "Plane-wave PAW DFT, with waves that fade out about a cutoff of 510 eV and end at 561, the one k-point (¼, ¼, ¼) and 0.01 eV of Gaussian smearing. The meta-GGA r²SCAN and the screened hybrid HSE06 each relaxed all the atoms, at a fixed lattice. Each cell is a periodic stack of 200 to 350 atoms or so, and a charge's images are corrected for in a model of layered dielectrics. Each charge has the lowest form that a search found near that site with the charge kept at the defect. Where a level lies outside the stack's gap, one of its charges is only metastable, and may lie several eV over a form that gives its carrier to the bands. A layer's band edges are calculated apart, in the same functional on a k-mesh, and lined up by the potential at its inner atoms. They are the bulk material's, and lack a thin layer's confinement, though a monolayer's are those of the lone sheet. A crystal's have r²SCAN's shift from spin–orbit coupling, which nothing else has, and a glass's lie in the tails of its bands. Against 10 measured levels of dangling bonds at Si and SiC under SiO₂, HSE06 was 0.58 eV off on average (28% of the gap). That failed our check, as it did no better between like cases than predicting no change. On Si its +1/0 levels were on average 0.31 eV too low (28%), and its 0/−1 levels 0.13 eV too high (12%). On SiC those of a C adatom over a second-layer C, which may not be the measured centre, were 2.01 eV too high (62%). On the hollow site, which was tried afterwards, its +1/0 level was 0.43 eV too low (13%), and its 0/−1 level 0.92 eV too high (28%). Against 46 measured levels of main-group defects in bulk crystals, placed in the middle of such stacks' channels, HSE06 gave a value for 43, and was 0.13 eV off on average (7% of the gap). That missed our marks, but beat predicting no change between like cases. Against 24 measured levels of transition metals placed likewise, HSE06 was 0.18 eV off on average (13% of the gap). That passed our check. Against 9 measured levels in insulators, which are less surely assigned, HSE06 gave a value for 7, and was 0.54 eV off on average (8% of the insulator's calculated gap), mostly too low. That missed our marks, but beat predicting no change between like cases. Against 36 measured valence offsets at insulators, HSE06 was 0.73 eV off on average (36% of their size), mostly too low. That missed our marks, but beat predicting no change between like cases. HSE06's isotropic hyperfine couplings were a median of 22% from 9 measured ones. That missed our marks, but beat predicting no change between like cases. On Al₂O₃ on GaN(0001): The disorder of so small a cell leaves a built-in field of about 0.9 V/nm in the film, in HSE06, which shifts its levels with depth. The Al₂O₃ has partly ordered, following the crystal, with its O in five planes, so it is no true glass, though its band edges are taken as the glass's."}, {"for": ["25%: a dangling bond on N, backed by three Ga, 1.2 Å into the Al₀.₂₅Ga₀.₇₅N from interface 2, the N face, (000-1), of Al₀.₂₅Ga₀.₇₅N under Al₂O₃ (at H166), from the valence edge of Al₀.₂₅Ga₀.₇₅N"], "about": "Plane-wave PAW DFT, with waves that fade out about a cutoff of 510 eV and end at 561, the one k-point (¼, ¼, ¼) and 0.01 eV of Gaussian smearing. The meta-GGA r²SCAN and the screened hybrid HSE06 each relaxed all the atoms, at a fixed lattice. Each cell is a periodic stack of 200 to 350 atoms or so, and a charge's images are corrected for in a model of layered dielectrics. Each charge has the lowest form that a search found near that site with the charge kept at the defect. Where a level lies outside the stack's gap, one of its charges is only metastable, and may lie several eV over a form that gives its carrier to the bands. A layer's band edges are calculated apart, in the same functional on a k-mesh, and lined up by the potential at its inner atoms. They are the bulk material's, and lack a thin layer's confinement, though a monolayer's are those of the lone sheet. A crystal's have r²SCAN's shift from spin–orbit coupling, which nothing else has, and a glass's lie in the tails of its bands. Against 10 measured levels of dangling bonds at Si and SiC under SiO₂, HSE06 was 0.58 eV off on average (28% of the gap). That failed our check, as it did no better between like cases than predicting no change. On Si its +1/0 levels were on average 0.31 eV too low (28%), and its 0/−1 levels 0.13 eV too high (12%). On SiC those of a C adatom over a second-layer C, which may not be the measured centre, were 2.01 eV too high (62%). On the hollow site, which was tried afterwards, its +1/0 level was 0.43 eV too low (13%), and its 0/−1 level 0.92 eV too high (28%). Against 46 measured levels of main-group defects in bulk crystals, placed in the middle of such stacks' channels, HSE06 gave a value for 43, and was 0.13 eV off on average (7% of the gap). That missed our marks, but beat predicting no change between like cases. Against 24 measured levels of transition metals placed likewise, HSE06 was 0.18 eV off on average (13% of the gap). That passed our check. Against 9 measured levels in insulators, which are less surely assigned, HSE06 gave a value for 7, and was 0.54 eV off on average (8% of the insulator's calculated gap), mostly too low. That missed our marks, but beat predicting no change between like cases. Against 36 measured valence offsets at insulators, HSE06 was 0.73 eV off on average (36% of their size), mostly too low. That missed our marks, but beat predicting no change between like cases. HSE06's isotropic hyperfine couplings were a median of 22% from 9 measured ones. That missed our marks, but beat predicting no change between like cases. On Al₂O₃ on Al₀.₂₅Ga₀.₇₅N(0001): The disorder of so small a cell leaves a built-in field of about 0.6 V/nm in the film, in HSE06, which shifts its levels with depth. The Al₂O₃ has partly ordered, following the crystal, with its O in five planes, so it is no true glass, though its band edges are taken as the glass's."}], "members": [{"member": "0%: a dangling bond on N, backed by three Ga, 1.2 Å into the GaN from interface 2, the N face, (000-1), of GaN under Al₂O₃ (at H166), from the valence edge of GaN", "HSE06": 3.82, "HISS": 4.28, "r²SCAN": 3.17}, {"member": "25%: a dangling bond on N, backed by three Ga, 1.2 Å into the Al₀.₂₅Ga₀.₇₅N from interface 2, the N face, (000-1), of Al₀.₂₅Ga₀.₇₅N under Al₂O₃ (at H166), from the valence edge of Al₀.₂₅Ga₀.₇₅N", "HSE06": 4.08, "HISS": 4.56, "r²SCAN": 3.42}], "agreement": {"margin": 0.05, "all methods": {"on_each_member's_sign": {"agree": 2, "disagree": 0}, "on_each_pair's_order": {"agree": 1, "disagree": 0}}, "HISS against HSE06": {"on_each_member's_sign": {"agree": 2, "disagree": 0}, "on_each_pair's_order": {"agree": 1, "disagree": 0}, "mean_difference": 0.47, "mean_absolute_difference_as_percent_of_the_mean_size": 11.9, "mean_absolute_difference_in_changes_between_members_as_percent_of_their_mean_size": 7.7}, "r²SCAN against HSE06": {"on_each_member's_sign": {"agree": 2, "disagree": 0}, "on_each_pair's_order": {"agree": 1, "disagree": 0}, "mean_difference": -0.655, "mean_absolute_difference_as_percent_of_the_mean_size": 16.6, "mean_absolute_difference_in_changes_between_members_as_percent_of_their_mean_size": 3.8}}}]}